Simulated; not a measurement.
{"formula": "CaV(AsO4)2", "space_group": "C2/m", "property": "lattice thermal conductivity", "of": {"temperature_K": 300}, "method": {"name": "harmonic phonons by finite displacements in r²SCAN+U", "program": "Our DFT code for the forces and phonopy 4.13 for the interpolation, with our own scripts for the force constants and sums", "known_error": "In our tests of r²SCAN, 11 of 136 crystals with a measured structure had an imaginary mode, and in 7 crystals whose lowest mode was at 20i to 73i cm⁻¹, VASP's lay within 9 cm⁻¹ of it."}, "notes": ["Its magnetic state has less symmetry than its space group, as has any distortion that comes with it, which can split modes, and where it makes two kinds of one named point, the softer is listed.", "Wavevectors q are in the reciprocal axes of the conventional cell.", "The remaining notes are on the crystal's structure and ground state.", "r²SCAN+U can choose the wrong magnetic order, or give one to a crystal that really has none.", "A U can give moments to a compound with one d electron that really has none, as it does the metal SrVO₃, and VO₂, whose ions really pair."], "caution": "Some of these results are doubtful; see the notes after them.", "structure": {"cell": {"a": 7.975, "b": 5.482, "c": 7.028, "beta": 92.34}, "sites": [["Ca", "2a", 0, 0, 0], ["V", "2c", 0, 0, 0.5], ["As", "4i", 0.3671, 0, 0.7253], ["O", "4i", 0.2302, 0, 0.5328], ["O", "4i", 0.2872, 0, 0.9373], ["O", "8j", 0.0147, 0.2426, 0.2936]], "relaxed_in": "r²SCAN+U (U = 1 eV on V)", "starting_structure": "a calculated one from the Alexandria database"}, "values": {"conductivity_W_per_m_K": null}, "ground_state": {"method": "r²SCAN+U", "program": "our DFT code", "energy_above_hull_meV_per_atom": 42, "magnetic_order": "antiferromagnetic"}, "notes_on_the_results": {"notes": ["No conductivity was calculated, since the Boltzmann equation needs every phonon to be real.", "There are imaginary modes at 3 of the 8 wavevectors that were calculated. The lowest calculated mode is 58i cm⁻¹ at q = (0, 0, 1/2). It has 57% of its kinetic energy on O and 43% on Ca, and moves the atoms mostly along b. So the crystal would distort at 0 K, unless zero-point motion prevents it. Heat can make such a structure stable, which harmonic phonons can't show."]}, "run_times": {"this_property": ["Our DFT code, r²SCAN+U single point, 178 runs (spin-polarised): from 22 s (24 atoms, 96 k-points) to 2.4 min (48 atoms, 48 k-points) on 16 vCPUs, summing to 3.2 h.", "Our DFT code, PBEsol+U single point, 3 runs (24 atoms, spin-polarised): from 11 s (45 k-points) to 22 s (140 k-points) on 16 vCPUs (Intel Xeon), summing to 46 s.", "Our DFT code, PBEsol+U single point, 2 runs (24 atoms, 24 k-points, spin-polarised, light settings): 17 s each on 4 vCPUs (Intel Xeon).", "Our DFT code, PBEsol+U search for the lowest filling of the orbitals, 2 runs (24 atoms, 12 k-points, spin-polarised, light settings): 11 to 38 s each on 4 vCPUs (Intel Xeon).", "Our DFT code, PBEsol+U relaxation (24 atoms, 45 k-points, spin-polarised, 9 steps): 40 s on 16 vCPUs (Intel Xeon).", "Our DFT code, PBEsol+U single point with band energies, 3 runs (24 atoms, 140 k-points, spin-polarised): from 21 s (bands at 15 k-points) to 45 s (bands at 68 k-points) on 16 vCPUs (Intel Xeon), summing to 1.7 min.", "Our DFT code, PBEsol+U DFPT permittivity and Born charges with their ground state (24 atoms, 54 k-points, further k-points of its own for the field's response, spin-polarised): 2.2 min on 16 vCPUs (Intel Xeon).", "phonopy, phonon spectrum and thermal properties from given force constants (12 atoms): 7 s on 4 vCPUs (AMD EPYC).", "phonopy, phonon density of states from given force constants (12 atoms): 4 s on 4 vCPUs (AMD EPYC).", "Together these used 54 vCPU-hours."]}}